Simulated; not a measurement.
{"formula": "Ti2NiP2", "space_group": "P6_3/mmc", "property": "relaxed structure and formation energy", "method": {"name": "r²SCAN", "program": "dft", "known_error": "On compounds other than oxides and halides in our tests, it missed measured formation enthalpies by 0.06 eV per atom and volumes by 1.6% on average. Its competing phases and elements may have used any of our builds. Put on one zero, their energies agreed within 0.13 meV per atom in nine of ten, but about one magnetic run in fifty ended in another state."}, "notes": ["A learned potential took the relaxation's first steps, and DFT finished it. No distortion of lower symmetry was looked for, except any that an order of spins or orbitals brings, so the crystal may be unstable against one.", "The hull is built from a list of measured and predicted phases of these elements, in the same method. Most of those were relaxed by a learned potential and then loosely by DFT, which in a few left the potential's cell as it was.", "In our tests the cohesive energies of 22 transition metals missed by 0.4 eV per atom on average, and a compound carries its elements' errors in proportion.", "The states at the Fermi level are averaged over about 0.1 eV.", "A label such as P1 counts that element's sites, in the structure's order.", "The formation energy is relative to ω-Ti (lower in r²SCAN than its usual form), ferromagnetic fcc Ni and black P (measured enthalpies usually start from red P or else from white P, which lies higher).", "Our list of phases has no other structure of this formula, so none was compared."], "structure": {"cell": {"a": 3.66, "c": 11.979}, "sites": [["Ti", "4f", "1/3", "2/3", 0.6072], ["Ni", "2b", 0, 0, 0.25], ["P", "2a", 0, 0, 0], ["P", "2c", "1/3", "2/3", 0.25]], "relaxed_in": "r²SCAN", "before_relaxation": {"source": "a calculated one from the Alexandria database", "space_group": "P6_3/mmc", "cell": {"a": 3.689, "c": 11.921}, "sites": [["Ti", "4f", "1/3", "2/3", 0.6068], ["Ni", "2b", 0, 0, 0.25], ["P", "2a", 0, 0, 0], ["P", "2c", "1/3", "2/3", 0.25]]}}, "values": {"formation_energy_eV_per_atom": -1.152, "energy_above_hull_meV_per_atom": 52, "cohesive_energy_eV_per_atom": 5.31, "band_gap_eV": 0.0, "states_at_fermi_level_per_eV_per_atom": 0.31, "unenhanced_sommerfeld_coefficient_mJ_per_K2_per_mol_of_atoms": 0.72, "density_g_per_cm3": 5.17, "volume_Å3_per_atom": 13.9, "magnetic_order": "none", "dimensions_of_bonding": 3, "is_polar": false, "nearest_neighbours_Å": {"Ni–P": 2.11, "Ti–P": 2.47}, "neighbours": {"Ti": "6 P (3 at 2.47 and 3 at 2.72 Å), 3 Ni at 2.72 Å and 4 Ti (3 at 3.33 and 1 at 3.42 Å) [TiP₆ octahedron, angles 85 to 95°]", "Ni": "3 P at 2.11 Å and 6 Ti at 2.72 Å [NiP₃ trigonal plane]", "P1": "6 Ti at 2.47 Å", "P2": "3 Ni at 2.11 Å and 6 Ti at 2.72 Å"}, "shortest_distances_of_other_pairs_Å": {"Ni–Ni": 3.66}, "lowest_mixture_of_other_formulas": [{"formula": "TiNiP", "space_group": "Pnma", "share_of_atoms": 0.6, "formation_energy_eV_per_atom": -1.131, "structure_is_from": "the Materials Project"}, {"formula": "TiP", "space_group": "P6_3/mmc", "share_of_atoms": 0.4, "formation_energy_eV_per_atom": -1.314, "structure_is_from": "the Materials Project"}], "energy_above_that_mixture_meV_per_atom": 52}, "notes_on_the_results": {"notes": ["Through its 6 P, Ti shares a face with 1 Ti, edges with 9 Ti and 3 Ni, and corners with 9 Ti (Ti–P–Ti 134 to 180°) and 3 Ni. Through its 3 P, Ni shares edges with 6 Ti, and corners with 6 Ti and 6 Ni (Ni–P–Ni 120°).", "The relaxed crystal is itself among the listed phases, one built by analogy with a form of Zr₂NiP₂.", "No lower state came from starting with parallel spins."]}, "run_times": {"relaxation_and_ground_state": ["The learned potential PET-OMat, first guess at the structure, which DFT may not use (10 atoms): 17 s on 4 vCPUs (Intel Xeon).", "r²SCAN single point, 5 runs (10 atoms): from 7 s (300 k-points, light settings) to 15 s (980 k-points) on 4 vCPUs (AMD EPYC), summing to 53 s.", "r²SCAN relaxation (10 atoms, 400 k-points, 6 steps): 11 s on 16 vCPUs (AMD EPYC).", "r²SCAN single point with band energies (10 atoms, 484 k-points, bands at 148 k-points): 8 s on 16 vCPUs (AMD EPYC).", "Together these used 9.7 vCPU-minutes."]}}